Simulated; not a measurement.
{"formula": "Y2MgTe4", "space_group": "C2/m", "property": "Bader charges", "method": {"name": "r²SCAN+rVV10, with Bader's analysis of the density", "program": "our DFT code", "known_error": "In our tests on over 100 crystals, our DFT code's and VASP's mean charges of an element differed by 0.01 e in the median, and by about 0.3 e at most, in perchlorates, where our DFT code's match a calculation with all the electrons."}, "notes": ["Sites are numbered by element in the order of the structure's list, and are given only where an element's atoms differ by 0.05 e or more.", "A Bader charge is not an oxidation state: in a salt it's usually smaller, and in an alloy it also counts how the atoms share the space.", "Our own script averages the atoms' charges, and gives any maximum of the density on a bond between two like atoms of a non-metal or metalloid to those atoms.", "The values leave out spin–orbit coupling.", "The remaining notes are on the crystal's structure and ground state.", "The gap in r²SCAN+rVV10 is typically 20 to 30% too narrow, by our tests.", "With spin–orbit coupling a gap in r²SCAN+rVV10 is usually too narrow, so it needn't be nearer the real one than the gap without."], "structure": {"cell": {"a": 15.713, "b": 4.3, "c": 7.508, "beta": 118.04}, "sites": [["Y", "4i", 0.2622, 0, 0.2751], ["Mg", "2a", 0, 0, 0], ["Te", "4i", 0.1145, 0, 0.4374], ["Te", "4i", 0.3733, 0, 0.0292]], "relaxed_in": "r²SCAN+rVV10", "starting_structure": "a calculated one from the Alexandria database"}, "values": {"mean_charges_e": {"Y": 1.85, "Mg": 1.64, "Te": -1.33}, "charges_of_unlike_sites_e": {"Te1": -1.29, "Te2": -1.38}, "mean_basin_volumes_Å3": {"Y": 16.3, "Mg": 6.8, "Te": 46.1}}, "ground_state": {"method": "r²SCAN+rVV10", "program": "our DFT code", "energy_above_hull_meV_per_atom": 14, "magnetic_order": "none"}, "run_times": {"this_property": ["Our DFT code, r²SCAN+rVV10 single point with Bader charges (7 atoms, 200 k-points): 24 s on 4 vCPUs (AMD EPYC)."]}}